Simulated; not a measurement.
{"step": "Ru(CF3C(O)CC(CF3)O)(hfac)* → Ru(hfac)* + CF3C(O)CC(CF3)O*", "abbreviations": {"hfac": "hexafluoroacetylacetonate, C5HO2F6"}, "face": "Ru(0001)", "about": "Part of a network of reactions for the thermal atomic layer deposition of Ru on itself. The slab was cut from the crystal at rev-vdW-DF2's lattice (a = 2.711, c = 4.276 Å), and is 6.4 Å thick, with its lowest 50% of atoms held. In rev-vdW-DF2's tests of this slab with Cl, CO and an adatom, a finer k-mesh than the energies' moved an energy of adsorption by up to 0.01 eV (0.5%), a wider cell (where the site was the same) by 0.01 eV (0.6%), and more held layers by 0.07 eV (3.3%), where the percentages are of those energies' mean size.", "method": "Plane-wave PAW DFT in our DFT code. rev-vdW-DF2 made the structures and vibrations, from starts that learned potentials proposed, and r²SCAN+rVV10, optB88-vdW and RPBE are single points on those structures. optB88-vdW is close kin to rev-vdW-DF2, so their agreement shows little, and RPBE has no dispersion, so it binds large fragments too weakly. A star marks what is adsorbed. Each fragment is alone in its cell on a clean face, where a film that grows is crowded and rough. Energies are electronic, with no zero-point energy unless they say so. The slab is Ru100, with its lowest 50 atoms held, in a cell of 1.59 nm² by 25 Å, with a dipole correction. Its k-mesh is 2×2 shifted for structures and 3×3 shifted for energies, which are extrapolated from a Gaussian smearing of 0.2 eV. Each energy had a search for lower electronic states. rev-vdW-DF2's also tested for a magnet, and the other methods have spin only where it found one. Wavenumbers are with the slab held still, so by the reduced mass the stretch of a bond to one of its atoms is too low, by up to about half where that atom is much the lighter. Reactants and products are each at their lowest found, and apart, from runs that aren't among those timed here. Atoms count as bonded within 1.22 times the sum of their covalent radii plus 0.1 Å, and hollows of different stacking aren't told apart.", "search": "The learned potential PET-MAD began 32 scans, and refined the lowest. Another learned potential climbed from 32 copies of the lowest tops. DFT tried 3 of the lowest paths, and a lower one may exist. Moves between sites and conformers are taken to be faster than the step. One calculator jumped between all these structures, which is the likely cause of any warning on its trajectory's energy.", "known_errors": ["Against 15 barriers of small molecules on Ru, Rh, Ir and NiAl, derived from measurements (three are those of functionals that match molecular beams, one of them RPBE), the mean absolute error was 0.41 eV (46% of the mean size) in rev-vdW-DF2, 0.50 (55%) in r²SCAN+rVV10, 0.35 (39%) in optB88-vdW and 0.16 (18%) in RPBE. On average rev-vdW-DF2 put the 7 from the gas 0.56 eV (77%) too low, the 5 splittings on the surface 0.29 eV (31%) too low and the 3 recombinations 0.28 eV (22%) too high. In rev-vdW-DF2, 29 differences between them of over 0.2 eV (0.87 on average) were 58% off, and 86% had the right sign. So rev-vdW-DF2 missed our pass mark (0.2 eV and 25%, with differences under 50% off and 85% right in sign). RPBE met it. Trends between faces are barely tested. No measured case had a halogen, a precursor or a large ligand, or was on Mo or a silicide.", "In all 26 whole reactions that were checked against tabulated enthalpies (of metal halides, carbonyls and RuO₄), all four methods put the way from the gaseous precursor to the film too far uphill, by a mean 1.6 to 1.9 eV a molecule (47% to 57% of the mean size). Their spread doesn't show this error, and how it's shared among the steps is unknown.", "A random 162 steps were searched again on PET-MAD alone, about three times as hard and from another seed. In rev-vdW-DF2 its top was over 0.1 eV lower (about 14% of a typical barrier) in 24, and that much higher in 11. Only 10 of the lower ones were converged saddles that lead to the products, and those were at most 0.5 eV lower.", "As a test of the program alone, VASP made r²SCAN+rVV10 single points on the same structures for 1099 steps of smaller fragments without spin. Its barriers differed from our DFT code's by a mean 0.004 eV (0.6% of their mean size), and by at most 0.03."], "outcome": "The top is a saddle that was converged on DFT's forces, with a negative curvature along its mode. DFT relaxations from its two sides gave the structures before and after it. Those could stop at 0.05 eV/Å, so either may be a shelf and no true minimum. It's the highest point of a path of several stages, not all of which DFT followed.", "top_above_the_reactants_eV": {"rev-vdW-DF2": 0.99, "r²SCAN+rVV10": 1.09, "optB88-vdW": 1.02, "RPBE": 0.91, "range": "0.18 eV, 18% of their mean size (0.10 eV without RPBE)"}, "reaction_energy_eV": {"rev-vdW-DF2": 0.27, "r²SCAN+rVV10": 0.21, "optB88-vdW": 0.34, "RPBE": 0.18, "range": "0.16 eV, 64% of their mean size (0.13 eV without RPBE)", "signs": "agree"}, "rates": {"about": "By transition-state theory, at kT/h over the highest in free energy of the top and the two sides, with no tunnelling, diffusion or count of equivalent paths. Where two fragments meet, a constant is per site, and is to be multiplied by both coverages. The adsorbate's atoms vibrate harmonically on a rigid slab, with imaginary modes and those under 50 cm⁻¹ raised to that, which understates the entropy of what is loosely bound.", "°C": [200, 300, 400], "forward": {"rev-vdW-DF2_zero_point_change_to_the_top_eV": -0.08, "rev-vdW-DF2_prefactor_over_the_top_at_300_°C_per_s": "2.6e+13", "log10_rate_constant_per_s": {"rev-vdW-DF2": [3.7, 5.5, 6.7], "r²SCAN+rVV10": [2.6, 4.6, 6.0], "optB88-vdW": [3.4, 5.2, 6.4], "RPBE": [4.5, 6.1, 7.3], "range": [1.9, 1.5, 1.3], "range_without_RPBE": [1.1, 0.9, 0.7]}}, "backward": {"rev-vdW-DF2_zero_point_change_to_the_top_eV": -0.05, "rev-vdW-DF2_prefactor_over_the_top_at_300_°C_per_s": "4.6e+12", "log10_rate_constant_per_s": {"rev-vdW-DF2": [5.6, 6.8, 7.7], "r²SCAN+rVV10": [3.9, 5.4, 6.5], "optB88-vdW": [6.0, 7.2, 8.0], "RPBE": [5.4, 6.7, 7.6], "range": [2.1, 1.8, 1.5], "range_without_RPBE": [2.1, 1.8, 1.5]}}}, "in_rev-vdW-DF2": {"apart": {"Ru(CF3C(O)CC(CF3)O)(hfac)*": "Ru to 3 Ru; O to 1 Ru (×4); C to 1 Ru (×4); C to 2 Ru", "Ru(hfac)*": "Ru to 3 Ru; C to 1 Ru (×3); O to 1 Ru", "CF3C(O)CC(CF3)O*": "O to 2 Ru (×2); C to 1 Ru (×2); C to 2 Ru"}, "along_the_path": {"before": {"eV_against_the_top_on_the_structures_mesh": -0.47, "parting_Ru1–O20_Å": 2.18, "bonded": "Ru to 3 Ru; C to 1 Ru (×4); O to 1 Ru (×3); C to 3 Ru"}, "top": {"eV_against_the_top_on_the_structures_mesh": 0.0, "parting_Ru1–O20_Å": 3.1, "bonded": "Ru to 3 Ru; C to 1 Ru (×5); O to 1 Ru (×3); C to 3 Ru"}, "after": {"eV_against_the_top_on_the_structures_mesh": -0.03, "parting_Ru1–O20_Å": 3.44, "bonded": "Ru to 4 Ru; C to 1 Ru (×5); O to 1 Ru (×3); C to 3 Ru"}}, "at_the_top": {"bonds_to_the_slab_Å": {"Ru1–Ru(s)": [2.27, 2.48, 2.79], "C3–Ru(s)": [2.42], "C4–Ru(s)": [2.22], "C6–Ru(s)": [2.17], "O7–Ru(s)": [2.07], "O16–Ru(s)": [2.02], "C17–Ru(s)": [2.19], "C18–Ru(s)": [2.04, 2.38, 2.4], "C19–Ru(s)": [2.19], "O20–Ru(s)": [2.03]}, "own_bonds_Å": {"Ru1–O2": 1.99, "O2–C3": 1.32, "C3–C4": 1.45, "C4–C6": 1.49, "Ru1–O7": 2.12, "C6–O7": 1.42, "C6–C8": 1.53, "C8–F9": 1.36, "C8–F10": 1.36, "C8–F11": 1.35, "C3–C12": 1.53, "C12–F13": 1.38, "C12–F14": 1.35, "C12–F15": 1.35, "O16–C17": 1.37, "C17–C18": 1.47, "C18–C19": 1.47, "C19–O20": 1.38, "C19–C21": 1.53, "C21–F22": 1.35, "C21–F23": 1.35, "C21–F24": 1.36, "C17–C25": 1.53, "C25–F26": 1.35, "C25–F27": 1.36, "C25–F28": 1.35}, "bader_charge_e": -2.13, "bader_charges_e": {"Ru1": 0.65, "O2": -1.01, "C3": 0.63, "C4": -0.14, "C6": 0.38, "O7": -0.93, "C8": 1.74, "F9": -0.64, "F10": -0.61, "F11": -0.64, "C12": 1.74, "F13": -0.64, "F14": -0.61, "F15": -0.63, "O16": -0.95, "C17": 0.5, "C18": -0.3, "C19": 0.47, "O20": -0.95, "C21": 1.75, "F22": -0.61, "F23": -0.64, "F24": -0.63, "C25": 1.75, "F26": -0.64, "F27": -0.63, "F28": -0.61}, "work_function_eV": {"clean": 5.29, "with_it": 5.89}, "d_band_centre_of_the_bonded_atoms_when_clean_eV": -1.46, "largest_move_of_a_slab_atom_Å": 0.19, "wavenumbers_cm-1": "22i 20 45 47 51 56 58 59 62 67 71 86 88 105 114 135 147 157 173 178 185 199 202 206 225 249 258 279 285 297 340 353 361 378 394 427 451 456 459 484 486 496 503 509 516 549 554 559 569 596 611 618 654 658 677 679 722 733 758 786 788 871 945 972 998 1001 1034 1037 1052 1068 1072 1081 1089 1097 1112 1115 1133 1158 1201 1213 1255 1284 1327 2915", "structure_Å": "Ru1 0.00 0.00 1.85; O2 -1.54 0.32 3.07; C3 -2.40 1.20 2.58; C4 -2.06 2.52 2.10; H5 -2.82 3.29 2.32; C6 -0.67 3.05 2.06; O7 0.36 2.08 2.01; C8 -0.35 4.02 3.19; F9 -1.27 5.02 3.26; F10 -0.35 3.39 4.39; F11 0.87 4.59 3.04; C12 -3.79 0.96 3.20; F13 -4.77 1.73 2.60; F14 -3.78 1.31 4.50; F15 -4.17 -0.32 3.11; O16 3.43 0.86 1.99; C17 3.89 -0.42 2.05; C18 2.93 -1.47 1.65; C19 2.43 -2.79 2.05; O20 1.05 -2.91 2.00; C21 2.96 -3.65 3.20; F22 2.66 -3.10 4.40; F23 4.29 -3.83 3.16; F24 2.39 -4.88 3.17; C25 4.91 -0.54 3.18; F26 5.69 -1.65 3.10; F27 5.76 0.53 3.17; F28 4.31 -0.56 4.39; Ru(s) -0.93 -0.98 0.02; Ru(s) 1.89 -0.88 -0.01; Ru(s) 0.56 1.58 0.01; Ru(s) -2.27 1.43 0.18; Ru(s) -0.82 3.83 0.04; Ru(s) 3.26 1.45 0.07; Ru(s) 4.58 -0.89 0.03; Ru(s) 3.21 -3.24 0.06; Ru(s) 0.52 -3.25 0.07"}}, "run_times": ["a search for a fragment's poses with the learned potential PET-MAD (128 atoms): 1,880 s on 16 vCPUs (Intel Xeon).", "a search for a step's saddles with the learned potential PET-MAD (128 atoms): 2,663 s on 16 vCPUs (AMD EPYC).", "rev-vdW-DF2 search for a saddle and its ends in our DFT code, with the learned potential PET-MAD choosing the steps, 2 runs (128 atoms): 864 to 4,349 s each on 16 vCPUs (AMD EPYC).", "rev-vdW-DF2 relaxation of a slab in our DFT code (100 atoms): 82 s on 16 vCPUs (AMD EPYC).", "rev-vdW-DF2 single point on a slab in our DFT code, with a search for lower electronic states, 3 runs (100 to 128 atoms): 47 to 1,369 s each on 16 vCPUs (AMD EPYC).", "r²SCAN+rVV10 single point on a slab in our DFT code, with a search for lower electronic states, 2 runs (100 to 128 atoms): 266 to 702 s each on 16 vCPUs (AMD EPYC).", "optB88-vdW single point on a slab in our DFT code, with a search for lower electronic states, 2 runs (100 to 128 atoms): 78 to 136 s each on 16 vCPUs (AMD EPYC).", "RPBE single point on a slab in our DFT code, with a search for lower electronic states, 2 runs (100 to 128 atoms): 54 to 161 s each on 16 vCPUs (AMD EPYC).", "searches for saddles and their ends with a learned potential, and not DFT (128 atoms): 23 s on one shared H100.", "rev-vdW-DF2 force constants of an adsorbate by finite differences in our DFT code, 5 runs (128 atoms): 1,096 to 3,073 s each on 16 vCPUs (AMD EPYC, Intel Xeon)."]}